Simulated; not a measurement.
{"formula": "C6H2PO2F5", "space_group": "P2_1", "property": "point defect", "of": {"defect": "Cl on F's site", "site": ["F", "2a", 0.2199, 0.7426, 0.643]}, "method": {"name": "r²SCAN+rVV10 supercell at one k-point, searched from several starting structures in PBEsol, corrected for its size, and set against HSE06's band edges", "program": "VASP 6.6.1, with our DFT code for the band edges and the permittivity, and pydefect 0.10.1 for the correction"}, "notes": ["An electron that might trap itself beside it wasn't sought. Only the nearest neighbours are listed, so longer bonds may be left out. HSE06 often makes so wide a gap too narrow, by a few tenths of an eV or, in the widest, by over 2 eV, so levels may lie further from one edge or both than is given, and one just inside the true gap may be missed. The edges' error also passes into the formation energies of charged states, and of those with a shallow or localised carrier.", "The remaining notes are on the crystal's structure and ground state.", "In a crystal of molecules, the gap in r²SCAN+rVV10 was typically 35 to 45% narrower than by G₀W₀ in our tests."], "caution": "Some of these results are doubtful; see the notes after them.", "structure": {"cell": {"a": 5.934, "b": 5.814, "c": 10.704, "beta": 93.9}, "sites": [["C", "2a", 0.0971, 0, 0.3838], ["C", "2a", 0.1105, 0.1921, 0.7899], ["C", "2a", 0.1014, 0.6468, 0.2688], ["C", "2a", 0.116, 0.5479, 0.671], ["C", "2a", 0.216, 0.3946, 0.7565], ["C", "2a", 0.2062, 0.7979, 0.3543], ["H", "2a", 0.1, 0.2289, 0.0557], ["H", "2a", 0.472, 0.0007, 0.8872], ["P", "2a", 0.2457, 0.0184, 0.9137], ["O", "2a", 0.1363, 0.7888, 0.9229], ["O", "2a", 0.2561, 0.1721, 0.0327], ["F", "2a", 0.1966, 0.1471, 0.4644], ["F", "2a", 0.2199, 0.7426, 0.643], ["F", "2a", 0.214, 0.455, 0.244], ["F", "2a", 0.42, 0.4458, 0.8088], ["F", "2a", 0.4102, 0.7513, 0.4072]], "relaxed_in": "r²SCAN+rVV10", "starting_structure": "a calculated one from the Materials Cloud three-dimensional crystals database, as copied in the data set Massive Atomic Diversity"}, "values": {"host_band_gap_eV": 5.04, "stable_charges": [0], "transition_levels": [], "formation_energy_with_fermi_level_at_valence_band_top_eV": {"0": -0.15}, "formation_energy_with_fermi_level_in_mid_gap_eV": -0.15, "growth_for_these_energies": {"favours_the_defect": "most", "chemical_potentials_from_elements_at_0_K_eV": {"Cl": -1.2, "F": -2.89}, "in_equilibrium_with": ["the phases into which the crystal would decompose, in its place", "elemental C", "Cl₂ gas at 1000 K and 1 bar", "solid CO₂ from the Materials Project", "solid POF₃ from Alexandria", "solid (H₃O)PF₆ (structure by analogy)", "solid HPO₃ from our own calculations"]}}, "ground_state": {"method": "r²SCAN+rVV10", "program": "our DFT code", "energy_above_hull_meV_per_atom": 462, "magnetic_order": "none"}, "notes_on_the_results": {"notes": ["Its formation energy is below zero at every Fermi level, so either the crystal takes up this defect in bulk, or a competing phase that would limit it isn't listed.", "Charges from +2 to −2 were calculated, in a supercell of 128 atoms whose images lie 11.9 Å apart. There, at one mean-value k-point, away from Γ, VASP relaxed 16 defect structures with PBEsol, and then, with r²SCAN+rVV10, the best at each charge that the defect held. A relaxation stops, often at its first step in the second functional, once it is predicted to gain under 4 meV more in the first or 8 meV in the second, and that gain is counted. One that runs out of steps may have up to 50 meV left. The size correction (after Kumagai and Oba) uses a static permittivity of 2.8 to 3.5 by axis. Of three sites it is on the one that is lowest at a charge of 0, by 0.02 and 0.13 eV in PBEsol. Its other charges were started only there, and on another site its levels may differ. Of the five sites that F has, only three were calculated.", "Aligned by the mean electrostatic potential, HSE06's valence-band top lies 0.55 eV below r²SCAN+rVV10's, and its conduction-band bottom 0.34 eV above r²SCAN+rVV10's, whose gap is 4.15 eV with the supercell's settings. Unless it is said below, a deep level stays put while those edges move, so its depth changes by that edge's shift.", "The defect is neutral at every Fermi level, with no level in the gap.", "At a charge of 0, it has 1 C at 1.70 Å, where F had 1 C at 1.33 Å, and lies 0.4 Å off the site.", "These energies put the crystal 462 meV per atom above its competing phases of other formulas, so it is taken as level with them, which narrows the chemical potentials' range or fixes them.", "Cl₂, F₂, H₂ and O₂ are taken as no richer than at 1000 K and 1 bar, and all else is at 0 K. No growth is in equilibrium with so unstable a crystal. Its own atoms' chemical potentials are on average 0.46 eV higher than those that are used, and one element's may be many times that, which would shift the formation energies, but not the levels."], "on_the_method": {"known_error": "This sort of defect wasn't checked systematically, but donors' levels deeper than 0.1 eV were 0.4 eV from measured ones on average, and anion vacancies' 0.6 eV; formation energies were 0.5 eV off for Schottky and Frenkel pairs, nearly all in halides, and a like calculation of neutral oxygen vacancies was 0.8 eV off."}}, "run_times": {"this_property": ["Our DFT code, r²SCAN single point (32 atoms, 36 k-points): 25 s on 4 vCPUs (AMD EPYC).", "Our DFT code, r²SCAN single point (32 atoms, 120 k-points): 19 s on 16 vCPUs (AMD EPYC).", "Our DFT code, r²SCAN single point with band energies, 3 runs (32 atoms): from 14 s (36 k-points, bands at 28 k-points) to 31 s (36 k-points, bands at 85 k-points) on 16 vCPUs, summing to 60 s.", "Our DFT code, HSE06 single point with band energies (32 atoms, 18 k-points, bands at 3 k-points): 2.2 min on 16 vCPUs (Intel Xeon).", "Our DFT code, r²SCAN DFPT Γ-point phonons, permittivity and Born charges with their ground state (32 atoms, 36 k-points, further k-points of its own for the field's response): 2.4 min on 16 vCPUs (Intel Xeon).", "pydefect, finite-size charge corrections, 11 runs: 2 to 3 s each on 4 vCPUs, summing to 24 s.", "Its runs, timed or not, include those on the perfect crystal, and any on an element, but not those behind its hull of competing phases."]}}